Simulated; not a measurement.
{"formula": "CaZnSi2O6", "space_group": "C2/c", "property": "Seebeck coefficient against doping and temperature", "of": {"carriers": "holes"}, "method": {"name": "Boltzmann equation at a constant relaxation time, on r²SCAN's bands with spin–orbit coupling", "program": "The DFT code and BoltzTraP2 26.3.1"}, "notes": ["BoltzTraP2 interpolated the bands from 227 k-points that symmetry leaves distinct, and misses further points near the edges by about 2 meV.", "Each mass is that of one parabolic band with as many holes and the same conductivity or Seebeck coefficient.", "The values without an axis are for grains of all orientations side by side. In so low a symmetry the axes are the conductivity's principal ones, which are found anew at each doping and temperature.", "While one sign of carrier conducts, the coefficient depends on how the relaxation time changes with energy, and not on its length. The second set of values has scattering in proportion to the density of states, which in doped crystals missed measurements by more, nearly always falling short, and sometimes had the wrong sign.", "Doping only moves the Fermi level in the static crystal's bands, which is crude at 10²¹ per cm³. Phonon drag and polarons are left out, and whether the crystal can be so doped or so heated isn't calculated.", "The remaining notes are on the crystal's structure and ground state.", "The gap in r²SCAN is typically 20 to 30% too narrow, by our tests."], "caution": "Some of these results are doubtful; see the notes after them.", "values": {"net_doping_per_cm3": [1e+18, 1e+19, 1e+20, 1e+21], "seebeck_coefficient_microvolt_per_K": {"300 K": [702, 503, 308, 134], "600 K": [800, 602, 404, 213], "900 K": [851, 653, 455, 260]}, "seebeck_coefficient_with_scattering_by_density_of_states_microvolt_per_K": {"300 K": [631, 433, 237, 56], "600 K": [735, 537, 340, 152], "900 K": [809, 610, 413, 224]}, "seebeck_coefficient_by_axis_microvolt_per_K": {"best conducting": {"300 K": [694, 496, 300, 124], "600 K": [792, 593, 396, 205], "900 K": [856, 658, 460, 266]}, "second": {"300 K": [691, 493, 297, 120], "600 K": [797, 599, 401, 213], "900 K": [848, 650, 452, 258]}, "third": {"300 K": [744, 546, 351, 175], "600 K": [820, 622, 423, 226], "900 K": [848, 650, 452, 253]}}, "conductivity_over_relaxation_time_1e18_per_ohm_m_s": {"300 K": [0.0079, 0.079, 0.77, 6.1], "600 K": [0.0044, 0.044, 0.43, 3.9], "900 K": [0.0032, 0.032, 0.32, 3.0]}, "conductivity_over_relaxation_time_by_axis_1e18_per_ohm_m_s": {"best conducting": {"300 K": [0.0098, 0.098, 0.95, 7.2], "600 K": [0.0051, 0.051, 0.5, 4.4], "900 K": [0.0037, 0.036, 0.36, 3.4]}, "second": {"300 K": [0.0096, 0.096, 0.93, 7.0], "600 K": [0.005, 0.05, 0.49, 4.3], "900 K": [0.0036, 0.036, 0.36, 3.3]}, "third": {"300 K": [0.0042, 0.042, 0.41, 4.0], "600 K": [0.0031, 0.031, 0.31, 2.9], "900 K": [0.0023, 0.023, 0.23, 2.2]}}, "fermi_level_below_the_valence_band_top_eV": {"300 K": [-0.15, -0.09, -0.03, 0.04], "600 K": [-0.37, -0.25, -0.14, -0.01], "900 K": [-0.62, -0.44, -0.26, -0.07]}, "conductivity_mass_in_electron_masses": {"300 K": [3.6, 3.6, 3.7, 4.6], "600 K": [6.4, 6.4, 6.5, 7.3], "900 K": [8.9, 8.9, 8.9, 9.5]}, "seebeck_mass_in_electron_masses": {"300 K": [5.0, 5.0, 5.0, 5.2], "600 K": [5.4, 5.4, 5.4, 5.4], "900 K": [5.3, 5.3, 5.3, 5.3]}, "highest_power_factor_over_relaxation_time_1e10_W_per_m_K2_s": {"300 K": 11, "600 K": 18, "900 K": 20}, "doping_at_that_power_factor_per_cm3": {"300 K": 6e+20, "600 K": 1e+21, "900 K": 1e+21}, "seebeck_coefficient_at_that_power_factor_microvolt_per_K": {"300 K": 167, "600 K": 213, "900 K": 260}, "gap_of_these_bands_eV": 4.98}, "structure": {"cell": {"a": 9.815, "b": 8.95, "c": 5.256, "beta": 105.93}, "sites": [["Ca", "4e", 0, 0.2009, 0.25], ["Zn", "4e", 0, 0.5943, 0.25], ["Si", "8f", 0.2136, 0.0927, 0.7699], ["O", "8f", 0.1164, 0.4111, 0.1439], ["O", "8f", 0.1396, 0.2492, 0.6775], ["O", "8f", 0.1499, 0.0186, 0.005]], "relaxed_in": "r²SCAN", "starting_structure": "a measured one from the Crystallography Open Database"}, "ground_state": {"method": "r²SCAN", "program": "dft", "energy_above_hull_meV_per_atom": 10, "magnetic_order": "none"}, "notes_on_the_results": {"notes": ["The bands have a gap of 4.98 eV, against a gap of 4.98 eV without spin–orbit coupling.", "Within 0.3 eV of their top, the valence bands have maxima at a point near k = (0.02, 0.62, 0) (2 valleys), at the zone-boundary point k = (1, 0, 0) (one valley, 0.09 eV lower), at the zone-boundary point k = (0, 0, 0.5) (one valley, 0.18 eV lower), at the zone-boundary point k = (1, 0, 0) (one valley, 0.27 eV lower) and further off at other points. Here k is in the reciprocal axes of the conventional cell. Valleys with a barrier of under 15 meV between them count as one.", "The highest power factor is sought among the dopings of 10¹⁷ to 10²¹ per cm³ that give the coefficient the carriers' own sign, and leave the Fermi level within 0.5 eV of the gap. At 600 and 900 K it is still rising at one of those limits."], "on_the_method": {"known_error": "In our only tests with gaps over 1 eV in r²SCAN, on three oxides and TiCoSb, whose gaps reach 2.2 eV, it fell short of all 14 measured coefficients, typically by a third."}}, "run_times": {"this_property": ["r²SCAN+SOC single point with band energies, 3 runs (20 atoms, 45 k-points): from 21 s (bands at 51 k-points) to 68 s (bands at 170 k-points) on 16 vCPUs (AMD EPYC), summing to 1.9 min.", "BoltzTraP2, band interpolation and Boltzmann transport (20 atoms, 11 bands, 227 irreducible k-points): 5 s on 4 vCPUs (AMD EPYC).", "BoltzTraP2, band interpolation and search for valleys (20 atoms, 11 bands, 227 irreducible k-points): 3 s on 4 vCPUs (AMD EPYC).", "Together these used 31 vCPU-minutes."]}}